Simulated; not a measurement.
{"property": "binding energies and charge levels of a defect pair", "host": "4H-SiC", "formula": "SiC", "space_group": "P6_3mc", "defect": "Be on a site of Si next to Mg on a site of Si", "symbol": "Be_Si–Mg_Si", "method": "The defects' values and the gaps are calculated by DFT, and not measured. The main ones are the hybrid HSE06's, with r²SCAN's beside them where those were obtained. The program is the DFT code, a plane-wave PAW code, at 420 eV, with one mean-value k-point in each supercell. In every functional the cell is held at r²SCAN's lattice, and the host's sites and the distances between them are r²SCAN's. At each charge r²SCAN relaxed many starts in the small cell (sites, bonds made or broken, spins and random moves), and the best of those in the main cell. HSE06 then relaxed the best few at the charges that might be stable, with further starts where a carrier might settle on one atom. In the main cell the lowest states' energies add r²SCAN's change from that k-point to a 2×2×2 mesh. Charged cells have Kumagai and Oba's correction (Phys. Rev. B 89, 195205), by our own code, with the static permittivity. Band edges are the perfect crystal's in the same functional, a hybrid's from a coarse mesh plus r²SCAN's change to a fine one, and they aren't shifted to the measured gap. As a check of the size, r²SCAN's lowest structures were relaxed again in the large cell. There is no spin–orbit coupling, dispersion term or vibrational energy. Each run's spin is collinear and fixed. Open shells with no net spin were tried only on dangling bonds in a covalent crystal, or where some moments had turned over by themselves. Holes on separate anions were mostly tried only with parallel spins, so their net spin is undecided.", "known_error": "Against 60 measured levels of pairs, most of them in Si and none a deep one in an oxide, this method's HSE06 missed by 0.09 eV on average and by at most 0.42, so close levels or spins may be in the wrong order, and 14 of the 60 came out metastable or at or beyond a band's edge. Against 18 measured binding energies HSE06 missed by 0.21 eV on average and by at most 0.74, nearly always binding too strongly. Other functionals' values weren't checked against measurements. Levels in wide-gap oxides and nitrides are probably less sure, since they move with the share of exact exchange. The large cell moved about 95% of r²SCAN's levels and bindings by 0.09 eV or less, though it tends to move a layered host's further. Searching 61 defects again, with three times the random moves, found a lower state in HSE06 for 5 of them, by 0.2 to 0.5 eV, and at 7 of 183 stable charges.", "definitions": "The two parts are nearest neighbours of their kinds of site, and an interstitial lies beside its partner or on an atom beside it. A binding energy is the separate parts' energy less the pair's, so it's positive where they attract. At a fixed charge the parts share it in the cheapest way that their counted states allow, which may leave a hole (h⁺) or an electron (e⁻) to the crystal. At a given Fermi level each has its own stable charge, and electrons come and go at that level. A neutral defect is the lowest of its neutral state and its charged ones with their carriers given to the crystal, at the band's edge or self-trapped. Each charge has the lowest sites, shape and spin that were found for it, so a level may join states on unlike sites. Levels are thermodynamic. Stable charges, structures and unlabelled values are HSE06's. A level at or just beyond an edge is of a localised state, and may lie inside the real gap, above all where HSE06's is too narrow. Another functional's values are for the same charges, from its own valence band, and may lie outside its own gap. They're left out where no such state was obtained in it, or its lowest isn't counted. A state isn't counted if a carrier has over 30% of its weight spread on the far half of the atoms, so shallow, hydrogen-like levels are missing, and such a donor or acceptor shows as charged across the gap. Nor is one in which the host breaks down at an extreme charge, by joining its anions with more holes than the parts bring or by further atoms leaving their sites, though most that have a milder charge's shape do count, as do most pairs with v_O at +2. Such states weren't searched in full. A state's energy is its cell's less the perfect cell's, with its electrons exchanged at the valence band's top and no reservoir for its atoms. Its nearest atoms are in Å from its middle. An atom's moment is the spin in its share of the cell, which can be a neighbour's dangling bond's. A small v is a vacancy.", "notes_with_values_in_HSE06_unless_they_name_another_method": ["Some of these results are doubtful; see the notes after them."], "band_gap_eV": {"HSE06": 3.14, "r2SCAN": 2.6}, "binding_energies": {"at_fixed_charge": [{"reaction": "Be_Si(0) + Mg_Si(0) → Be_Si–Mg_Si(0)", "binding_eV": {"HSE06": 0.77, "r2SCAN": 0.58, "r2SCAN_in_the_large_cell": 0.59}}, {"reaction": "Be_Si(-1) + Mg_Si(0) → Be_Si–Mg_Si(-1)", "binding_eV": {"HSE06": 0.43, "r2SCAN": 0.35, "r2SCAN_in_the_large_cell": 0.36}}, {"reaction": "Be_Si(-1) + Mg_Si(-1) → Be_Si–Mg_Si(-2)", "binding_eV": {"HSE06": 0.01, "r2SCAN": -0.03, "r2SCAN_in_the_large_cell": -0.02}}, {"reaction": "Be_Si(-2) + Mg_Si(-1) → Be_Si–Mg_Si(-3)", "binding_eV": {"HSE06": -0.37, "r2SCAN": -0.43, "r2SCAN_in_the_large_cell": -0.39}}, {"reaction": "Be_Si(-2) + Mg_Si(-2) → Be_Si–Mg_Si(-4)", "binding_eV": {"HSE06": -1.85, "r2SCAN": -1.83, "r2SCAN_in_the_large_cell": -1.78}}], "by_fermi_level_in_HSE06": [{"fermi_level": "the valence band's top", "reaction": "Be_Si(0) + Mg_Si(+1) + e⁻ → Be_Si–Mg_Si(0)", "doubt": "Undecided, since in HSE06 it would move by +0.8 eV with the rearranged states that aren't counted.", "binding_eV": {"HSE06": 0.45}}, {"fermi_level": "mid-gap", "reaction": "Be_Si(-2) + Mg_Si(-2) → Be_Si–Mg_Si(-3) + e⁻", "binding_eV": {"HSE06": -0.79}}, {"fermi_level": "the conduction band's bottom", "reaction": "Be_Si(-2) + Mg_Si(-2) → Be_Si–Mg_Si(-4)", "binding_eV": {"HSE06": -1.85}}], "between_neutral_defects_in_HSE06": {"binding_eV": {"HSE06": 0.77}, "with_their_carriers_in_the_crystal": []}, "further_apart_in_r2SCAN": {"charge": -4, "about": "Some pairings beyond nearest neighbours, on the nearest pair's kinds of site, each relaxed once at its spin, with no search. A negative energy means that it's bound more strongly.", "pairings": [{"sites_apart_Å": 4.36, "energy_above_the_nearest_pair_eV": {"r2SCAN": -0.65}}, {"sites_apart_Å": 4.36, "energy_above_the_nearest_pair_eV": {"r2SCAN": -0.63}}, {"sites_apart_Å": 4.36, "energy_above_the_nearest_pair_eV": {"r2SCAN": -0.57}}]}}, "stable_charges_in_HSE06": [0, -1, -2, -3, -4], "charge_transition_levels": [{"transition": "(0/-1)", "above_valence_band_eV": {"HSE06": 0.69, "r2SCAN": 0.38, "r2SCAN_in_the_large_cell": 0.4}, "below_conduction_band_in_HSE06_eV": 2.45}, {"transition": "(-1/-2)", "above_valence_band_eV": {"HSE06": 1.11, "r2SCAN": 0.82, "r2SCAN_in_the_large_cell": 0.82}, "below_conduction_band_in_HSE06_eV": 2.03}, {"transition": "(-2/-3)", "above_valence_band_eV": {"HSE06": 1.51, "r2SCAN": 1.21, "r2SCAN_in_the_large_cell": 1.18}, "below_conduction_band_in_HSE06_eV": 1.63}, {"transition": "(-3/-4)", "above_valence_band_eV": {"HSE06": 2.63, "r2SCAN": 2.28, "r2SCAN_in_the_large_cell": 2.23}, "below_conduction_band_in_HSE06_eV": 0.51}], "levels_at_or_just_beyond_an_edge_in_HSE06": [{"transition": "(+1/0)", "above_valence_band_eV": {"HSE06": -0.04}, "below_conduction_band_in_HSE06_eV": 3.18}], "parts_alone": {"Be_Si": {"stable_charges_in_HSE06": [0, -1, -2], "charge_transition_levels": [{"transition": "(0/-1)", "above_valence_band_eV": {"HSE06": 0.35, "r2SCAN": 0.15, "r2SCAN_in_the_large_cell": 0.17}, "below_conduction_band_in_HSE06_eV": 2.79}, {"transition": "(-1/-2)", "above_valence_band_eV": {"HSE06": 1.13, "r2SCAN": 0.82, "r2SCAN_in_the_large_cell": 0.81}, "below_conduction_band_in_HSE06_eV": 2.01}]}, "Mg_Si": {"stable_charges_in_HSE06": [1, 0, -1, -2], "charge_transition_levels": [{"transition": "(+1/0)", "above_valence_band_eV": {"HSE06": 0.32, "r2SCAN": 0.02, "r2SCAN_in_the_large_cell": 0.07}, "below_conduction_band_in_HSE06_eV": 2.82}, {"transition": "(0/-1)", "above_valence_band_eV": {"HSE06": 0.69, "r2SCAN": 0.43, "r2SCAN_in_the_large_cell": 0.44}, "below_conduction_band_in_HSE06_eV": 2.45}, {"transition": "(-1/-2)", "above_valence_band_eV": {"HSE06": 1.15, "r2SCAN": 0.88, "r2SCAN_in_the_large_cell": 0.84}, "below_conduction_band_in_HSE06_eV": 1.99}]}}, "states": [{"method": "HSE06, with r²SCAN's change to the finer mesh in its energy", "charge": 2, "stable_for_fermi_levels_eV": null, "net_spin_μB": 0, "structure": "One Mg lies on a 4-fold site of Si, with 4 C at 2.14 to 2.23 Å. One Be lies on a 4-fold site of Si, with 4 C at 1.76 to 2.10 Å. Those two atoms are 2.80 Å apart.", "energy_eV": {"HSE06": -734.748}, "of_which_Kumagai_Oba_correction_eV": 0.343}, {"method": "HSE06, with r²SCAN's change to the finer mesh in its energy", "charge": 1, "stable_for_fermi_levels_eV": null, "net_spin_μB": 1, "structure": "One Mg lies on a 4-fold site of Si, with 4 C at 2.11 to 2.21 Å. One Be lies on a 4-fold site of Si, with 4 C at 1.73 to 2.09 Å. Those two atoms are 2.81 Å apart. Its largest moments, in μB, are 0.48 on C, -0.46 on C, 0.46 on C, 0.44 on C, -0.42 on C and 0.32 on C. With opposed moments it may be a broken-symmetry stand-in, in which case the true spin state and the gaps to other spins may differ.", "energy_eV": {"HSE06": -735.59}, "of_which_Kumagai_Oba_correction_eV": 0.066}, {"method": "HSE06, with r²SCAN's change to the finer mesh in its energy", "charge": 0, "stable_for_fermi_levels_eV": [0.0, 0.69], "net_spin_μB": 2, "structure": "One Mg lies on a 4-fold site of Si, with 4 C at 2.13 to 2.16 Å. One Be lies on a 4-fold site of Si, with 4 C at 1.79 to 2.16 Å. Those two atoms are 2.80 Å apart. Its largest moments, in μB, are 0.52 on C, 0.47 on C, 0.36 on C, 0.35 on C, -0.34 on C and 0.15 on Mg. With opposed moments it may be a broken-symmetry stand-in, in which case the true spin state and the gaps to other spins may differ.", "energy_eV": {"HSE06": -735.634}, "of_which_Kumagai_Oba_correction_eV": 0, "nearest_atoms": ["Mg 0.63 1.25 -0.06", "Be -0.63 -1.25 0.06", "C -1.12 0.26 -0.77", "C 0.75 -2.17 -0.67", "C -0.80 -1.27 1.87", "C 2.46 0.40 -0.76", "C 0.73 1.40 2.08", "C 0.72 3.30 -0.73", "C -2.44 -2.13 -0.74"], "next_state_found": {"method": "HSE06, with r²SCAN's change to the finer mesh in its energy", "higher_by_eV": {"HSE06": 0.04}, "net_spin_μB": 2, "structure": "One Be lies on a 4-fold site of Si, with 4 C at 1.79 to 2.23 Å. One Mg lies on a 4-fold site of Si, with 4 C at 2.13 to 2.16 Å. Those two atoms are 2.83 Å apart. Its largest moments, in μB, are 0.48 on C, 0.47 on C, 0.42 on C, -0.42 on C, 0.38 on C and 0.15 on Mg. With opposed moments it may be a broken-symmetry stand-in, in which case the true spin state and the gaps to other spins may differ."}}, {"method": "HSE06, with r²SCAN's change to the finer mesh in its energy", "charge": -1, "stable_for_fermi_levels_eV": [0.69, 1.11], "net_spin_μB": 1, "structure": "One Mg lies on a 4-fold site of Si, with 4 C at 2.06 to 2.19 Å. One Be lies on a 4-fold site of Si, with 4 C at 1.78 to 2.14 Å. Those two atoms are 2.84 Å apart. Its largest moments, in μB, are 0.52 on C, 0.29 on C, -0.28 on C and 0.11 on C.", "energy_eV": {"HSE06": -734.947}, "of_which_Kumagai_Oba_correction_eV": 0.251, "nearest_atoms": ["Mg 0.64 1.27 -0.05", "Be -0.64 -1.27 0.05", "C -1.13 0.22 -0.80", "C -0.81 -1.29 1.86", "C 0.74 -2.19 -0.69", "C 0.72 1.36 2.00", "C 0.71 3.26 -0.77", "C -2.43 -2.13 -0.75", "C 2.47 0.37 -0.79"], "next_state_found": {"method": "HSE06, with r²SCAN's change to the finer mesh in its energy", "higher_by_eV": {"HSE06": 0.14}, "net_spin_μB": 1, "structure": "One Be lies on a 4-fold site of Si, with 4 C at 1.78 to 2.24 Å. One Mg lies on a 4-fold site of Si, with 4 C at 2.11 to 2.13 Å. Those two atoms are 2.91 Å apart. Its largest moments, in μB, are 0.53 on C, -0.53 on C, 0.34 on C, 0.31 on C and 0.12 on Mg. With opposed moments it may be a broken-symmetry stand-in, in which case the true spin state and the gaps to other spins may differ."}}, {"method": "HSE06, with r²SCAN's change to the finer mesh in its energy", "charge": -2, "stable_for_fermi_levels_eV": [1.11, 1.51], "net_spin_μB": 0, "structure": "One Mg lies on a 4-fold site of Si, with 4 C at 2.07 to 2.24 Å. One Be lies on a 4-fold site of Si, with 4 C at 1.76 to 2.10 Å. Those two atoms are 2.87 Å apart.", "energy_eV": {"HSE06": -733.838}, "of_which_Kumagai_Oba_correction_eV": 0.81, "nearest_atoms": ["Mg 0.78 1.20 -0.07", "Be -0.78 -1.20 0.07", "C 0.74 -0.93 -0.77", "C -0.70 -1.36 1.87", "C -2.27 -0.47 -0.69", "C -0.86 2.25 -0.75", "C 0.85 1.27 2.02", "C -0.60 -3.14 -0.73", "C 2.52 2.22 -0.74"], "next_state_found": {"method": "HSE06, with r²SCAN's change to the finer mesh in its energy", "higher_by_eV": {"HSE06": 0.07}, "net_spin_μB": 2, "structure": "One Mg lies on a 4-fold site of Si, with 4 C at 2.06 to 2.17 Å. One Be lies on a 4-fold site of Si, with 4 C at 1.84 to 1.94 Å. Those two atoms are 2.96 Å apart. Its largest moments, in μB, are 0.56 on C, 0.52 on C, 0.14 on C, 0.12 on Mg and 0.12 on C."}}, {"method": "HSE06, with r²SCAN's change to the finer mesh in its energy", "charge": -3, "stable_for_fermi_levels_eV": [1.51, 2.63], "net_spin_μB": 1, "structure": "One Be lies on a 4-fold site of Si, with 4 C at 1.84 to 1.97 Å. One Mg lies on a 4-fold site of Si, with 4 C at 2.07 to 2.15 Å. Those two atoms are 3.01 Å apart. Its largest moments, in μB, are 0.55 on C and 0.12 on C.", "energy_eV": {"HSE06": -732.328}, "of_which_Kumagai_Oba_correction_eV": 1.69, "nearest_atoms": ["Be 0.76 0.44 1.22", "Mg -0.76 -0.44 -1.22", "C -0.81 -0.47 0.93", "C 2.28 -0.48 0.62", "C 0.73 2.21 0.62", "C 0.71 0.41 3.19", "C 0.90 -1.45 -1.94", "C -0.81 1.51 -1.94", "C -2.49 -1.44 -1.92"], "next_state_found": {"method": "HSE06, with r²SCAN's change to the finer mesh in its energy", "higher_by_eV": {"HSE06": 0.04}, "net_spin_μB": 1, "structure": "One Mg lies on a 4-fold site of Si, with 4 C at 2.07 to 2.13 Å. One Be lies on a 4-fold site of Si, with 4 C at 1.82 to 1.95 Å. Those two atoms are 2.99 Å apart. Its largest moments, in μB, are 0.56 on C and 0.12 on C."}}, {"method": "HSE06, with r²SCAN's change to the finer mesh in its energy", "charge": -4, "stable_for_fermi_levels_eV": [2.63, 3.14], "net_spin_μB": 0, "structure": "One Mg lies on a 4-fold site of Si, with 4 C at 2.06 to 2.12 Å. One Be lies on a 4-fold site of Si, with 4 C at 1.81 to 1.93 Å. Those two atoms are 3.04 Å apart.", "energy_eV": {"HSE06": -729.7}, "of_which_Kumagai_Oba_correction_eV": 2.948, "nearest_atoms": ["Mg 0.00 -0.86 -1.25", "Be 0.00 0.86 1.25", "C 0.00 -0.89 0.81", "C 0.00 0.90 3.17", "C -1.55 1.78 0.58", "C 1.56 1.78 0.58", "C -1.71 0.09 -2.00", "C 1.71 0.10 -1.99", "C 0.00 -2.85 -1.99"], "next_state_found": {"method": "HSE06, with r²SCAN's change to the finer mesh in its energy", "higher_by_eV": {"HSE06": 0.13}, "net_spin_μB": 0, "structure": "One Mg lies on a 4-fold site of Si, with 4 C at 2.04 to 2.11 Å. One Be lies on a 4-fold site of Si, with 4 C at 1.80 to 1.94 Å. Those two atoms are 3.02 Å apart."}}], "search": {"charges_tried": [-6, -5, -4, -3, -2, -1, 0, 1, 2, 3, 4], "r2SCAN_relaxations_in_the_small_cell": 568, "r2SCAN_relaxations_in_the_main_cell": 62, "HSE06_relaxations": 35}, "host_crystal": {"lattice": "relaxed in r²SCAN", "primitive_cell_Å": ["3.0775 0.0000 0.0000", "-1.5388 2.6652 0.0000", "0.0000 0.0000 10.0765"], "atoms_Å": ["Si 0.0000 0.0000 10.0762", "Si 0.0000 0.0000 5.0380", "Si 0.0000 1.7768 2.5194", "Si 1.5388 0.8884 7.5577", "C 0.0000 0.0000 1.8885", "C 0.0000 0.0000 6.9268", "C 0.0000 1.7768 4.4143", "C 1.5388 0.8884 9.4526"], "static_permittivity_in_r2SCAN_xx_yy_zz": [9.7, 9.7, 10.4], "supercells": {"small": {"atoms": 96, "nearest_image_Å": 10.7}, "main": {"atoms": 160, "nearest_image_Å": 12.3, "matrix": [[0, 4, 0], [2, -1, -1], [-5, -2, 0]], "k_point": [0.188, 0.145, 0.25]}, "large": {"atoms": 320, "nearest_image_Å": 15.9}}}, "notes_on_the_results": {"notes_with_values_in_HSE06_unless_they_name_another_method": ["Be_Si–Mg_Si(-1) has another spin within 0.1 eV, so its spin is undecided.", "Be_Si–Mg_Si(-2) has another spin within 0.1 eV, so its spin is undecided.", "Be_Si–Mg_Si(-4) has a charge correction of 2.9 eV, so its energy is less sure.", "Be_Si–Mg_Si(+2) has a state in which atoms of the host have joined or left their sites to take the further holes, which isn't counted. It would lie under the less positive charges for a Fermi level below 0.41 eV.", "Be_Si(0) has another spin within 0.1 eV, so its spin is undecided."]}, "run_times": ["search of many r²SCAN relaxations, four at a time, in the small cell, 15 runs (96 atoms): 572 to 1,318 s each on 16 vCPUs (AMD EPYC).", "r²SCAN relaxation, in the main cell, 66 runs: 28 to 294 s each on 8 vCPUs (AMD EPYC, Intel Xeon).", "HSE06 band edges, in the primitive cell (8 atoms): 8 s on 32 vCPUs (AMD EPYC).", "r²SCAN band edges, in the primitive cell, 2 runs (8 atoms): 6 to 10 s each on 32 vCPUs (AMD EPYC).", "HSE06 relaxation, in the main cell, 36 runs: 5 to 21 s each on one H100.", "r²SCAN single point, in the main cell on 2×2×2 k-points, 47 runs: 31 to 149 s each on 16 vCPUs (AMD EPYC, Intel Xeon).", "r²SCAN single point, in the main cell, 19 runs: 20 to 70 s each on 8 vCPUs (AMD EPYC).", "r²SCAN relaxation, in the large cell: 31 s on 32 vCPUs (AMD EPYC).", "r²SCAN relaxation, in the large cell, 6 runs: 5 to 8 s each on one H100."]}